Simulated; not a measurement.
{"formula": "ScTaN2", "space_group": "R3m", "property": "band gap", "method": {"name": "HSE06, without phonons or spin–orbit coupling, but for the values that name the coupling", "program": "dft", "known_error": "In our tests on 27 semiconductors to which it gave under 1 eV, HSE06 missed the measured gap by 0.2 eV on average."}, "notes": ["HSE06's band edges were sought on its k-mesh, at points where the ground state's bands lie at or near their edges, and where its own levels pointed to a narrower gap. So a place that symmetry doesn't fix is usually taken from those bands, and is only rough.", "The change that spin–orbit coupling makes to the gap is from HSE06 made self-consistent with it.", "Coordinates of k are in the reciprocal axes of the conventional cell."], "caution": "The crystal's structure or ground state is in some doubt; see the notes after the results.", "structure": {"cell": {"a": 3.047, "c": 16.259}, "sites": [["Sc", "3a", 0, 0, 0], ["Ta", "3a", 0, 0, 0.1746], ["N", "3a", 0, 0, 0.4238], ["N", "3a", 0, 0, 0.5895]], "relaxed_in": "r²SCAN", "starting_structure": "a calculated one from the Alexandria database"}, "values": {"band_gap_eV": 0.31, "gap_type": "indirect", "valence_top_at": "zone-boundary point k = (0, 0, 1.5)", "conduction_bottom_at": "near k = (0.24, 0.01, 0.18)", "least_direct_gap_eV": 0.67, "least_direct_gap_at": "zone-boundary point k = (0, 0, 1.5)", "band_gap_with_spin_orbit_eV": 0.29, "least_direct_gap_with_spin_orbit_eV": 0.52}, "ground_state": {"method": "r²SCAN", "program": "dft", "energy_above_hull_meV_per_atom": 103, "band_gap_eV": 0.0, "band_gap_with_spin_orbit_eV": 0.0, "magnetic_order": "none"}, "notes_on_the_results": {"notes": ["The remaining notes are on the crystal's structure and ground state.", "The crystal lies 103 meV per atom above another structure of this formula, one from the Materials Project in space group P6_3/mmc.", "The ground state's bands, in r²SCAN, touch or overlap only slightly, and that functional can close a real gap."]}, "run_times": {"this_property": ["HSE06 single point with band energies, 2 runs (4 atoms, 432 k-points): 14 s (bands at 3 k-points) and 16 s (bands at 4 k-points) on 16 vCPUs.", "HSE06 single point (4 atoms, 432 k-points): 10 s on 16 vCPUs (AMD EPYC).", "HSE06+SOC single point with band energies, 2 runs (4 atoms, 432 k-points): 1.9 min (bands at 3 k-points) and 2.0 min (bands at 2 k-points) on 16 vCPUs (AMD EPYC).", "Together these used 74 vCPU-minutes."]}}